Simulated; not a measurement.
{"formula": "LiGeVO5", "space_group": "P2_1/m", "property": "orbital make-up of the electronic states", "method": {"name": "r²SCAN, with Löwdin's projections of the states", "program": "our DFT code", "known_error": "In our tests on 61 crystals, our DFT code and VASP agreed within 0.05 eV on a centre and 1 point on a share nine times in ten, but another choice of orbitals often changes a share by 10 to 60% of itself, and typically moves a centre by 0.1 eV, or by 0.3 for an early metal's d and 0.7 for a metal's p."}, "notes": ["Our DFT code projects the states on free atoms' orbitals, made orthogonal by Löwdin's method, and our own script averages over energy, so counts and shares are approximate.", "A shell's centre is the mean energy of the middle 80% of its filled states, over all its element's atoms, and its marks are the means around their 10% and 90% points. Its count includes its share of the bonds, so a formally empty shell has one too.", "What a shell has below the lowest energy that is counted, as in the 2s bands of N, O and F, is left out, so its count can be short.", "Energies are from the valence-band top, and states are counted down to −12 eV, or −17 for Ge 4s. A shell may have gaps between its marks, so its centre is a mean and needn't be a level. Weight in a distant band can pull a mark far out, and the centre too.", "The shares of the highest filled and the lowest empty state are means over any states that are degenerate with them. Those within 0.3 eV can differ, since a flatter band nearby can outweigh that state.", "The rest of the states lies in shells that aren't named, such as most elements' outer s, or in no orbital, as between the atoms. Most metals' empty p shells aren't projected on, so their neighbours' counts and shares take in part of that weight.", "The remaining notes are on the crystal's structure and ground state.", "In a chromate or an alkali metal's vanadate, the gap in r²SCAN can be too wide, as four were by 15 to 23% in our tests."], "caution": "The crystal's structure or ground state is in some doubt; see the notes after the results.", "structure": {"cell": {"a": 4.693, "b": 6.304, "c": 6.529, "beta": 94.64}, "sites": [["Li", "2a", 0, 0, 0], ["Ge", "2e", 0.4777, 0.25, 0.7522], ["V", "2e", 0.6113, 0.25, 0.2491], ["O", "2e", 0.2736, 0.25, 0.1876], ["O", "2e", 0.6423, 0.25, 0.5216], ["O", "2e", 0.7412, 0.25, 0.955], ["O", "4f", 0.2577, 0.0257, 0.7659]], "relaxed_in": "r²SCAN", "starting_structure": "a calculated one from the Alexandria database"}, "values": {"filled_shells": {"Ge 4s": {"electrons_per_atom": 0.5, "centre_eV": -7.23, "lower_mark_eV": -7.5, "upper_mark_eV": -5.7}, "Ge 4p": {"electrons_per_atom": 0.9, "centre_eV": -4.24, "lower_mark_eV": -5.1, "upper_mark_eV": -2.0}, "V 3d": {"electrons_per_atom": 2.9, "centre_eV": -3.73, "lower_mark_eV": -5.4, "upper_mark_eV": -2.2}, "O 2p": {"electrons_per_atom": 4.9, "centre_eV": -2.56, "lower_mark_eV": -5.2, "upper_mark_eV": -0.7}}, "shares_within_0.3_eV_of_the_valence_band_top_percent": {"O 2p": 98, "Ge 4p": 1, "V 3d": 1, "the rest": 1}, "shares_within_0.3_eV_of_the_conduction_band_bottom_percent": {"V 3d": 73, "O 2p": 22, "Ge 4p": 2, "the rest": 3}, "shares_of_the_highest_filled_state_percent": {"O 2p": 99, "the rest": 1}, "shares_of_the_lowest_empty_state_percent": {"V 3d": 75, "O 2p": 17, "Ge 4p": 4, "Ge 4s": 1, "the rest": 3}}, "ground_state": {"method": "r²SCAN", "program": "our DFT code", "energy_above_hull_meV_per_atom": 53, "magnetic_order": "none"}, "notes_on_the_results": {"notes": ["The remaining notes are on the crystal's structure and ground state.", "Learned potentials relaxed some other structures of this formula and put them higher, and DFT didn't calculate them, so one may still be lower."]}, "run_times": {"this_property": ["Our DFT code, r²SCAN single point with density of states (16 atoms, 96 k-points, 972-point k-mesh for the density of states): 24 s on 16 vCPUs (Intel Xeon)."]}}